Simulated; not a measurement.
{"formula": "C16H6N4O4", "space_group": "P2_1", "property": "band gap", "method": {"name": "HSE06, without phonons or spin–orbit coupling, but for the values that name the coupling", "program": "dft", "known_error": ""}, "notes": ["Coordinates of k are in the reciprocal axes of the conventional cell."], "values": {"band_gap_eV": 1.94, "gap_type": "indirect", "valence_top_at": "zone-boundary point k = (0, 0.5, 0.5)", "conduction_bottom_at": "zone-boundary point k = (0.5, 0.5, −0.5)", "least_direct_gap_eV": 2.09, "least_direct_gap_at": "zone-boundary point k = (0.5, 0.5, −0.5)", "band_gap_with_spin_orbit_eV": 1.94}, "structure": {"cell": {"a": 3.67, "b": 8.433, "c": 20.164, "beta": 91.74}, "sites": [["C", "2a", 0.0025, 0, 0.1672], ["C", "2a", 0.017, 0.8674, 0.2103], ["C", "2a", 0.033, 0.9763, 0.5976], ["C", "2a", 0.0578, 0.5973, 0.2957], ["C", "2a", 0.0836, 0.2449, 0.6806], ["C", "2a", 0.0778, 0.4645, 0.3386], ["C", "2a", 0.1001, 0.3769, 0.7237], ["C", "2a", 0.1273, 0.9821, 0.1044], ["C", "2a", 0.1711, 0.1221, 0.5754], ["C", "2a", 0.156, 0.7192, 0.1865], ["C", "2a", 0.1741, 0.5882, 0.2298], ["C", "2a", 0.2024, 0.2541, 0.6145], ["C", "2a", 0.2457, 0.521, 0.6997], ["C", "2a", 0.2638, 0.838, 0.0798], ["C", "2a", 0.2745, 0.7086, 0.1204], ["C", "2a", 0.3243, 0.4433, 0.2076], ["H", "2a", 0.0224, 0.8757, 0.5646], ["H", "2a", 0.1037, 0.6133, 0.8169], ["H", "2a", 0.1842, 0.353, 0.3209], ["H", "2a", 0.3096, 0.3635, 0.5948], ["H", "2a", 0.3543, 0.8314, 0.0295], ["H", "2a", 0.3745, 0.5963, 0.102], ["O", "2a", 0.0422, 0.738, 0.9239], ["O", "2a", 0.1588, 0.0337, 0.4673], ["O", "2a", 0.2942, 0.1071, 0.0086], ["O", "2a", 0.4837, 0.2419, 0.4914], ["N", "2a", 0.1248, 0.1198, 0.0599], ["N", "2a", 0.2803, 0.1331, 0.5062], ["N", "2a", 0.3755, 0.6352, 0.679], ["N", "2a", 0.4556, 0.3257, 0.1911]], "relaxed_in": "r²SCAN+rVV10", "starting_structure": "a measured one from the Crystallography Open Database"}, "ground_state": {"method": "r²SCAN+rVV10", "program": "dft", "energy_above_hull_meV_per_atom": 483, "band_gap_eV": 1.42, "magnetic_order": "none"}, "notes_on_the_results": {"notes": ["Spin–orbit coupling doesn't change the gap in r²SCAN on this structure, and so is taken not to change HSE06's."]}, "run_times": {"this_property": ["HSE06 single point with band energies (60 atoms, 24 k-points, bands at 4 k-points): 69 s on 32 vCPUs (Intel Xeon).", "r²SCAN single point, 2 runs (60 atoms): 21 s (16 k-points) and 34 s (60 k-points) on 16 vCPUs (Intel Xeon).", "r²SCAN single point with band energies, 3 runs (60 atoms, 16 k-points): from 18 s (bands at 52 k-points) to 70 s (bands at 22 k-points) on 16 vCPUs, summing to 2.1 min.", "r²SCAN+SOC single point with band energies (60 atoms, 16 k-points, with a search for the band edges over many further k-points): 4.1 min on 16 vCPUs (Intel Xeon).", "Together these used 2.5 vCPU-hours.", "Of these, the runs added for a study of the band edges with spin–orbit coupling (methods run: r²SCAN, r²SCAN+SOC) used 1.9 vCPU-hours.", "A calculation may also rest on runs that weren't added for it."]}}